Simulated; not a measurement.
{"formula": "VCo5Ga4", "space_group": "P4/mmm", "property": "altermagnetism and spin splitting", "method": {"name": "r²SCAN", "program": "dft", "known_error": "Its classing of a given order agreed with a second analysis for all 137 antiferromagnets in our tests, so it is as sure as the calculated order and structure."}, "notes": ["The remaining notes are on the crystal's structure and ground state.", "r²SCAN puts the magnetic metals Cr, Fe and Co too low in energy beside many of their compounds, so one that has been made can seem unstable, most of all where that element is among its competing phases.", "r²SCAN can give a metal moments that are too large, or that the real one lacks, and can choose the wrong order."], "caution": "The crystal's structure or ground state is in some doubt; see the notes after the results.", "values": {"is_altermagnet": false, "largest_spin_moment_within_a_sphere_μB": 1.32}, "structure": {"cell": {"a": 2.858, "c": 14.416}, "sites": [["V", "1a", 0, 0, 0], ["Co", "1d", 0.5, 0.5, 0.5], ["Co", "2h", 0.5, 0.5, 0.0974], ["Co", "2h", 0.5, 0.5, 0.301], ["Ga", "2g", 0, 0, 0.2009], ["Ga", "2g", 0, 0, 0.4004]], "relaxed_in": "r²SCAN", "starting_structure": "a calculated one from the Alexandria database"}, "ground_state": {"method": "r²SCAN", "program": "dft", "energy_above_hull_meV_per_atom": 43, "magnetic_order": "antiferromagnetic"}, "notes_on_the_results": {"notes": ["In the calculated order, spins are opposed in all of the Co2–Co2 pairs at 2.81 Å and in half of the Co1–Co1 pairs at 2.86 Å. An element's sites are numbered as they come in the structure. The real crystal's pattern can be another.", "It isn't an altermagnet, since a translation takes one spin's atoms to the other's, which makes the two spins' bands the same at every k-point. None of the orders that were searched is one.", "The remaining notes are on the crystal's structure and ground state.", "In its magnetic order, a distortion strains the crystal by up to 1.4%, which is averaged out in the structure that is given."]}}